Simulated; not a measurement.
{"formula": "VS2F5", "space_group": "P1", "property": "altermagnetism and spin splitting", "method": {"name": "r²SCAN+U+rVV10 (U = 1 eV on V)", "program": "dft", "known_error": "Its classing of a given order agreed with a second analysis for all 137 antiferromagnets in our tests, so it is as sure as the calculated order and structure."}, "notes": ["The remaining notes are on the crystal's structure and ground state.", "r²SCAN+U+rVV10 can choose the wrong magnetic order, or give one to a crystal that really has none.", "A U can give moments to a compound with one d electron that really has none, as it does the metal SrVO₃, and VO₂, whose ions really pair."], "caution": "The crystal's structure or ground state is in some doubt; see the notes after the results.", "values": {"is_altermagnet": false, "largest_spin_moment_within_a_sphere_μB": 0.77}, "structure": {"cell": {"a": 3.857, "b": 5.952, "c": 6.186, "alpha": 71.76, "beta": 74.06, "gamma": 75.18}, "sites": [["V", "1a", 0, 0, 0], ["S", "1a", 0.5135, 0.4983, 0.5061], ["S", "1a", 0.7648, 0.6682, 0.5996], ["F", "1a", 0.1111, 0.6864, 0.0672], ["F", "1a", 0.1152, 0.0607, 0.6925], ["F", "1a", 0.5009, 0.9978, 0.0088], ["F", "1a", 0.8513, 0.9341, 0.3677], ["F", "1a", 0.8778, 0.2956, 0.0249]], "relaxed_in": "r²SCAN+U+rVV10 (U = 1 eV on V)", "starting_structure": "a calculated one from the Alexandria database"}, "ground_state": {"method": "r²SCAN+U+rVV10", "program": "dft", "energy_above_hull_meV_per_atom": 137, "magnetic_order": "antiferromagnetic"}, "notes_on_the_results": {"notes": ["In the calculated order, spins are opposed in all of the V–V pairs at 3.86 Å. The real crystal's pattern can be another.", "It isn't an altermagnet, since a translation takes one spin's atoms to the other's, which makes the two spins' bands the same at every k-point. None of the orders that were searched is one.", "The remaining notes are on the crystal's structure and ground state.", "The crystal comes out as a metal with its U, which suits insulators: a U favours moments, and an order of charges or orbitals that would open a gap can be missed."]}}